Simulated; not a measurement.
{"formula": "TiPtGe", "space_group": "F-43m", "property": "point defect", "of": {"defect": "Ti vacancy"}, "method": {"name": "r²SCAN supercell at one k-point, searched from several starting structures in PBEsol, corrected for its size, and set against HSE06's band edges", "program": "VASP 6.6.1, with our DFT code for the band edges and the permittivity, and pydefect 0.10.1 for the correction", "known_error": "This sort of defect wasn't checked systematically, but donors' levels deeper than 0.1 eV were 0.4 eV from measured ones on average, and anion vacancies' 0.6 eV; formation energies were 0.5 eV off for Schottky and Frenkel pairs, nearly all in halides, and a like calculation of neutral oxygen vacancies was 0.8 eV off."}, "notes": ["This method has missed carriers that trap themselves on low-spin Co in its oxides, so it may miss one on Pt here, and a level near a band edge may in truth be deeper.", "The remaining notes are on the crystal's structure and ground state.", "In an intermetallic compound, boride, carbide or silicide of a transition metal, the gap in r²SCAN can be too wide as well as too narrow.", "With spin–orbit coupling a gap in r²SCAN is usually too narrow, so it needn't be nearer the real one than the gap without."], "caution": "Some of these results are doubtful; see the notes after them.", "structure": {"cell": {"a": 5.948}, "sites": [["Ti", "4a", 0, 0, 0], ["Pt", "4c", 0.25, 0.25, 0.25], ["Ge", "4b", 0.5, 0.5, 0.5]], "relaxed_in": "r²SCAN", "starting_structure": "a calculated one from the Materials Project"}, "values": {"host_band_gap_eV": 1.63, "stable_charges": [2, 1, 0, -1, -2, -3, -4], "transition_levels": [{"charges": "+2/+1", "above_valence_band_eV": null, "below_conduction_band_eV": null}, {"charges": "+1/0", "above_valence_band_eV": 0.42, "below_conduction_band_eV": 1.2}, {"charges": "0/-1", "above_valence_band_eV": 0.5, "below_conduction_band_eV": 1.13}, {"charges": "-1/-2", "above_valence_band_eV": 0.59, "below_conduction_band_eV": 1.03}, {"charges": "-2/-3", "above_valence_band_eV": 0.73, "below_conduction_band_eV": 0.9}, {"charges": "-3/-4", "above_valence_band_eV": 0.82, "below_conduction_band_eV": 0.81}], "formation_energy_with_fermi_level_at_valence_band_top_eV": {"+2": null, "+1": 2.27, "0": 2.69, "-1": 3.19, "-2": 3.78, "-3": 4.51, "-4": 5.33}, "formation_energy_with_fermi_level_in_mid_gap_eV": 2.07, "growth_for_these_energies": {"favours_the_defect": "most", "chemical_potentials_from_elements_at_0_K_eV": {"Ti": -1.98}, "in_equilibrium_with": ["solid PtGe from the Materials Project"]}, "opposite_growth": {"chemical_potentials_from_elements_at_0_K_eV": {"Ti": -0.64}, "in_equilibrium_with": ["solid Ti₅Ge₃ from the Materials Project", "solid TiPt from the Materials Project"], "adds_to_formation_energy_eV": 1.34}, "unpaired_electrons": {"+2": 0, "+1": 1, "0": 0, "-1": 1, "-2": 2, "-3": 1, "-4": 0}, "capture_of_a_carrier": {"charge_before": -4, "captures": "hole", "zero_phonon_line_eV": 0.82, "relaxation_energy_eV": 0.06, "mean_phonon_energy_meV": null, "huang_rhys_factor": null, "classical_barrier_to_nonradiative_capture_eV": null, "emission_peak_if_radiative_eV": 0.76, "emission_width_at_300_K_eV": 0.13}}, "ground_state": {"method": "r²SCAN", "program": "our DFT code", "energy_above_hull_meV_per_atom": 0, "magnetic_order": "none"}, "notes_on_the_results": {"notes": ["Charges from +2 to −4 were calculated, in a supercell of 48 atoms whose images lie 10.3 Å apart. There, at one mean-value k-point, away from Γ, VASP relaxed 17 defect structures with PBEsol, and then, with r²SCAN, the best at each charge that the defect held. A relaxation stops, often at its first step in the second functional, once it is predicted to gain under 4 meV more in the first or 8 meV in the second, and that gain is counted. One that runs out of steps may have up to 50 meV left. The size correction (after Kumagai and Oba) uses a static permittivity of 22.", "Aligned by the mean electrostatic potential, HSE06's valence-band top lies 0.20 eV below r²SCAN's, and its conduction-band bottom 0.33 eV above r²SCAN's, whose gap is 1.09 eV with the supercell's settings. These values leave out spin–orbit coupling, which narrows the ground state's gap by 0.13 eV. Unless it is said below, a deep level stays put while those edges move, so its depth changes by that edge's shift.", "At a charge of 0, its 4 nearest Pt (at first 2.58 Å away) move about 0.05 Å inwards, and its 6 nearest Ge (at first 2.97 Å away) move by under 0.05 Å on average. At a charge of −1, with one unpaired electron and 65% of the atoms' spin on two Pt and six Ti, its 4 nearest Pt (at first 2.58 Å away) move by under 0.05 Å on average, and its 6 nearest Ge (at first 2.97 Å away) move about 0.05 Å inwards. At a charge of +1, with one unpaired electron and 41% of the atoms' spin on two Pt and two Ti, its 4 nearest Pt (at first 2.58 Å away) move about 0.05 Å inwards, and its 6 nearest Ge (at first 2.97 Å away) move about 0.05 Å outwards. At a charge of +2, its 4 nearest Pt (at first 2.58 Å away) move about 0.1 Å inwards, and its 6 nearest Ge (at first 2.97 Å away) move about 0.05 Å outwards. At a charge of −2, with two unpaired electrons, its 4 nearest Pt (at first 2.58 Å away) move about 0.05 Å outwards, and its 6 nearest Ge (at first 2.97 Å away) move about 0.05 Å inwards.", "At a charge of −4 the defect can capture a hole from the valence-band top, which frees 0.82 eV. The atoms then move, by 1.4 amu^½ Å in mass-weighted distance, and give 0.06 eV to phonons, so the emission peaks at 0.76 eV. They relax too little within the cell for the phonons' energy to be told from noise, but by a classical estimate the band is 0.13 eV wide at half its height at 300 K. As it came, that energy is 19 meV, for a Huang–Rhys factor of 3.0, which is only for information. The two states' parabolas cross 2.5 eV up, which is the classical barrier to capture without light. Any error in HSE06's gap passes into these energies. With so little relaxation the barrier can't be told from noise either. In our tests in GaN, this method's emission peaks were 0.15 to 0.9 eV too low.", "These numbers aren't settled, and are only for information. With the Fermi level at the valence-band top, the formation energy came out at 2.00 eV at a charge of +2. Counted from the valence-band top, the runs put the level (+2/+1) at 0.26 eV.", "With the Fermi level less than 0.29 eV below the conduction-band bottom its energy is below zero, so it would form until it had pushed the Fermi level back.", "The energy at a charge of +2 and the levels beside it aren't settled, since they turn on whether one of its orbitals shifts with a band edge from r²SCAN to HSE06. The size correction reaches 2.0 eV, so the energy at a charge of −4 is less sure. The charges 0, −1, −2 and −3 are stable by 0.07 eV at most, which is within this method's error, so they may not all be stable. Its structure at a charge of −3 and −4 isn't described here, and may differ by bonds that are broken or made. Each charge's spin was chosen in PBEsol, at a k-point that splits degenerate levels, so a higher one may be the true one."]}, "run_times": {"this_property": ["Our DFT code, r²SCAN single point (3 atoms, 6×6×6 k-mesh): 4 s on 4 vCPUs (AMD EPYC).", "Our DFT code, HSE06 single point with band energies (3 atoms, 7×7×7 k-mesh, bands at 3 k-points): 24 s on 16 vCPUs (AMD EPYC).", "Our DFT code, r²SCAN single point with band energies (3 atoms, 7×7×7 k-mesh, bands at 4 k-points): 6 s on 4 vCPUs (AMD EPYC).", "Our DFT code, r²SCAN DFPT Γ-point phonons, permittivity and Born charges with their ground state (3 atoms, 7×7×7 k-mesh, further k-points of its own for the field's response): 13 s on 4 vCPUs (AMD EPYC).", "pydefect, finite-size charge corrections, 22 runs: 2 to 3 s each on 4 vCPUs, summing to 46 s.", "Its runs, timed or not, include those on the perfect crystal, and any on an element, but not those behind its hull of competing phases."]}}